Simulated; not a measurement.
{"formula": "Cr(NH3)4ICl2", "space_group": "C2/m", "property": "orbital make-up of the electronic states", "method": {"name": "r²SCAN+U+rVV10 (U = 1 eV on Cr), with Löwdin's projections of the states", "program": "our DFT code", "known_error": "In our tests on eleven compounds of Cr to Ni, VASP's U, which acts on other orbitals than our DFT code's, gave the d states 1 to 9 points more of the valence edge, in one made the lowest empty state another band's, and moved the d states' centre up by up to 0.4 eV and the anion's p down by up to 0.6 in the five where those were compared, while another choice of orbitals often changes a share by 10 to 60% of itself."}, "notes": ["Our DFT code projects the states on free atoms' orbitals, made orthogonal by Löwdin's method, and our own script averages over energy, so counts and shares are approximate.", "A shell's centre is the mean energy of the middle 80% of its filled states, over all its element's atoms, and its marks are the means around their 10% and 90% points. Its count includes its share of the bonds, so a formally empty shell has one too.", "What a shell has below the lowest energy that is counted, as in the 2s bands of N, O and F, is left out, so its count can be short.", "Energies are from the valence-band top, and states are counted down to −12 eV. A shell may have gaps between its marks, so its centre is a mean and needn't be a level. Weight in a distant band can pull a mark far out, and the centre too.", "The U lowers the filled states of the shell that it acts on and raises the empty ones, so these figures depend on its size.", "The shares of the highest filled and the lowest empty state are means over any states that are degenerate with them. Those within 0.3 eV can differ, since a flatter band nearby can outweigh that state.", "The rest of the states lies in shells that aren't named, such as most elements' outer s, or in no orbital, as between the atoms. Most metals' empty p shells aren't projected on, so their neighbours' counts and shares take in part of that weight.", "These states are calculated without spin–orbit coupling, which would split I 5p.", "The remaining notes are on the crystal's structure and ground state.", "In our tests on oxides, the gap in r²SCAN with a U missed measured ones by 0.5 eV on average, and was about as often too wide as too narrow.", "With spin–orbit coupling a gap in r²SCAN+U+rVV10 is usually too narrow, so it needn't be nearer the real one than the gap without.", "r²SCAN+U+rVV10 can choose the wrong magnetic order, or give one to a crystal that really has none."], "caution": "The crystal's structure or ground state is in some doubt; see the notes after the results.", "structure": {"cell": {"a": 9.803, "b": 8.453, "c": 5.906, "beta": 109.32}, "sites": [["Cr", "2a", 0, 0, 0], ["N", "8j", 0.1281, 0.1725, 0.2208], ["H", "8j", 0.0903, 0.203, 0.3561], ["H", "8j", 0.1369, 0.2751, 0.1359], ["H", "8j", 0.2319, 0.133, 0.2983], ["I", "2d", 0, 0.5, 0.5], ["Cl", "4i", 0.1604, 0, 0.7813]], "relaxed_in": "r²SCAN+U+rVV10 (U = 1 eV on Cr)", "starting_structure": "a calculated one from the Materials Project"}, "values": {"filled_shells": {"Cr 3d": {"electrons_per_atom": 4.2, "centre_eV": -1.96, "lower_mark_eV": -4.4, "upper_mark_eV": -0.5}, "N 2p": {"electrons_per_atom": 4.3, "centre_eV": -5.75, "lower_mark_eV": -7.3, "upper_mark_eV": -2.8}, "H 1s": {"electrons_per_atom": 0.5, "centre_eV": -6.87, "lower_mark_eV": -7.4, "upper_mark_eV": -4.6}, "I 5p": {"electrons_per_atom": 5.7, "centre_eV": -0.26, "lower_mark_eV": -0.8, "upper_mark_eV": -0.1}, "Cl 3p": {"electrons_per_atom": 5.6, "centre_eV": -1.77, "lower_mark_eV": -3.0, "upper_mark_eV": -0.7}}, "shares_within_0.3_eV_of_the_valence_band_top_percent": {"I 5p": 83, "Cl 3p": 8, "Cr 3d": 4, "N 2p": 4, "H 1s": 1, "the rest": 1}, "shares_within_0.3_eV_of_the_conduction_band_bottom_percent": {"Cr 3d": 61, "Cl 3p": 22, "N 2p": 7, "H 1s": 1, "I 5p": 1, "the rest": 9}, "shares_of_the_highest_filled_state_percent": {"I 5p": 92, "Cl 3p": 5, "N 2p": 2, "the rest": 1}, "shares_of_the_lowest_empty_state_percent": {"Cr 3d": 61, "Cl 3p": 22, "N 2p": 6, "H 1s": 1, "the rest": 9}}, "ground_state": {"method": "r²SCAN+U+rVV10", "program": "our DFT code", "energy_above_hull_meV_per_atom": 0, "magnetic_order": "antiferromagnetic", "kind_of_order_is_decided_in_this_method": false}, "notes_on_the_results": {"notes": ["The remaining notes are on the crystal's structure and ground state.", "The magnetic order is undecided, since the lowest states are too close to rank with confidence.", "The gap depends on the order: in r²SCAN+U+rVV10 and on the same k-points, another state, with a net moment of 3.0 μB per formula unit, has a gap that is 0.11 eV narrower."]}, "run_times": {"this_property": ["Our DFT code, r²SCAN+U+rVV10 single point with density of states (40 atoms, 4×4×4 k-mesh, 9×9×9 k-mesh for the density of states, spin-polarised): 2.1 min on 16 vCPUs (AMD EPYC)."]}}